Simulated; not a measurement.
{"formula": "HfCu7Al5", "space_group": "Imm2", "property": "electric field gradients and quadrupole couplings", "method": {"name": "r²SCAN", "program": "dft", "known_error": "In our tests on 74 crystals, 83 quadrupole couplings of various elements lay typically 10% from the measured ones, and within 25% four times in five, though small ones can be far off."}, "notes": ["The gradients are for atoms at rest. Vzz is the tensor's principal value of largest size. A coupling is the size of eQVzz/h, for the isotope's tabulated quadrupole moment Q (Stone, IAEA, INDC(NDS)-0833, 2021). A site's number counts its element's sites in the structure's order.", "Spin–orbit coupling is left out, which can move the gradients at and beside Hf. In our tests it moved some heavy elements' by next to nothing, and Bi's in Bi₂Se₃ by over half."], "caution": "Some of these results are doubtful; see the notes after them.", "values": {"sites": {"Hf": {"Vzz_1e21_V_per_m2": 1.29, "asymmetry": 0.78, "isotope": "177Hf", "quadrupole_coupling_size_MHz": 105, "highest_NQR_line_MHz": 21.1}, "Cu1": {"Vzz_1e21_V_per_m2": -4.27, "asymmetry": 0.53, "Vzz_axis": "along b", "isotope": "63Cu", "quadrupole_coupling_size_MHz": 22.7, "highest_NQR_line_MHz": 11.9}, "Cu2": {"Vzz_1e21_V_per_m2": -3.64, "asymmetry": 0.83, "Vzz_axis": "at 33° to its shortest bond (to Cu)", "isotope": "63Cu", "quadrupole_coupling_size_MHz": 19.4, "highest_NQR_line_MHz": 10.7}, "Cu3": {"Vzz_1e21_V_per_m2": -3.65, "asymmetry": 0.78, "Vzz_axis": "at 38° to its shortest bond (to Cu)", "isotope": "63Cu", "quadrupole_coupling_size_MHz": 19.4, "highest_NQR_line_MHz": 10.6}, "Al1": {"Vzz_1e21_V_per_m2": 2.06, "asymmetry": 0.09, "isotope": "27Al", "quadrupole_coupling_size_MHz": 7.29, "highest_NQR_line_MHz": 2.18}, "Al2": {"Vzz_1e21_V_per_m2": 1.53, "asymmetry": 0.38, "isotope": "27Al", "quadrupole_coupling_size_MHz": 5.43, "highest_NQR_line_MHz": 1.59}, "Al3": {"Vzz_1e21_V_per_m2": 2.06, "asymmetry": 0.6, "isotope": "27Al", "quadrupole_coupling_size_MHz": 7.29, "highest_NQR_line_MHz": 2.06}, "Al4": {"Vzz_1e21_V_per_m2": 1.34, "asymmetry": 0.83, "isotope": "27Al", "quadrupole_coupling_size_MHz": 4.75, "highest_NQR_line_MHz": 1.29}}}, "structure": {"cell": {"a": 4.88, "b": 8.443, "c": 8.492}, "sites": [["Hf", "2a", 0, 0, 0], ["Cu", "2b", 0, 0.5, 0.2943], ["Cu", "4d", 0, 0.2773, 0.503], ["Cu", "8e", 0.2494, 0.2519, 0.7558], ["Al", "2a", 0, 0, 0.3511], ["Al", "2a", 0, 0, 0.6619], ["Al", "2b", 0, 0.5, 0.699], ["Al", "4d", 0, 0.3433, 0.0095]], "relaxed_in": "r²SCAN", "starting_structure": "a calculated one, made by putting other elements into a structure from the Materials Project or the Crystallography Open Database and relaxing it with the learned potential PET-OMat"}, "ground_state": {"method": "r²SCAN", "program": "dft", "energy_above_hull_meV_per_atom": 16, "magnetic_order": "none"}, "notes_on_the_results": {"notes": ["By Löwdin's projections, Cu1's d orbitals hold 9.72 electrons, and dxy + dx²−y² − (dxz + dyz)/2 − dz² is −0.03, with z along the axis of Vzz; Cu2's d orbitals hold 9.71 electrons, and dxy + dx²−y² − (dxz + dyz)/2 − dz² is −0.02, with z along the axis of Vzz; Cu3's d orbitals hold 9.72 electrons, and dxy + dx²−y² − (dxz + dyz)/2 − dz² is −0.02, with z along the axis of Vzz. These counts move charge from anions to cations, so they compare only between sites with like neighbours, and to about 0.03 electron. A positive imbalance makes Vzz more positive, but uneven p orbitals, which aren't counted, often outweigh it.", "At Hf, Al1, Al2, Al3 and Al4, a coarser mesh of k-points may change the gradient by up to a quarter, or by 0.04 × 10²¹ V/m² where it is small.", "Where the asymmetry is near 1, Vzz's sign and axis say little."]}, "run_times": {"this_property": ["r²SCAN single point with electric field gradients, 2 runs (13 atoms): 19 s (500 k-points) and 46 s (1,215 k-points) on 16 vCPUs (AMD EPYC).", "r²SCAN single point (13 atoms, 500 k-points): 22 s on 16 vCPUs (AMD EPYC).", "Together these used 23 vCPU-minutes."]}}